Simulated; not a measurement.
{"formula": "C4H9NO2", "space_group": "C2/c", "property": "relaxed structure and formation energy", "method": {"name": "r²SCAN+rVV10", "program": "dft", "known_error": "On molecular and organic crystals with hydrogen in our tests, none with a Hubbard U, it put 14 formation energies 0.1 eV per atom below their measured enthalpies, and made volumes 5% too small, on average. Its competing phases and elements may have used any of our builds. Put on one zero, their energies agreed within 0.13 meV per atom in nine of ten, but about one magnetic run in fifty ended in another state."}, "notes": ["A learned potential took the relaxation's first steps, and DFT finished it. No distortion of lower symmetry was looked for, except any that an order of spins or orbitals brings, so the crystal may be unstable against one.", "The hull is built from a list of measured and predicted phases of these elements, in the same method. Most of those were relaxed by a learned potential and then loosely by DFT, which in a few left the potential's cell as it was.", "The formation energy leaves out zero-point energy, which matters with so much hydrogen, and in our tests those of compounds rich in N–H bonds lay 0.06 to 0.19 eV per atom below their measured enthalpies.", "The cohesive energy is relative to free atoms, and not to free molecules.", "An organic compound can lie far above the hull and still keep, since its bonds change only over high barriers.", "The groups are judged by their atoms' distances, and leave out bonds to metals.", "A label such as C1 counts that element's sites, in the structure's order.", "The formation energy is relative to graphite, H₂ molecules, O₂ molecules and N₂ molecules.", "In a crystal of molecules, the gap in r²SCAN+rVV10 was typically 35 to 45% narrower than by G₀W₀ in our tests."], "structure": {"cell": {"a": 10.237, "b": 8.937, "c": 11.264, "beta": 93.02}, "sites": [["C", "8f", 0.1404, 0.172, 0.3825], ["C", "8f", 0.144, 0.4645, 0.6306], ["C", "8f", 0.1817, 0.0211, 0.2019], ["C", "8f", 0.2095, 0.0336, 0.3373], ["H", "8f", 0.0361, 0.1699, 0.3562], ["H", "8f", 0.0516, 0.1024, 0.8759], ["H", "8f", 0.1001, 0.3666, 0.67], ["H", "8f", 0.0969, 0.4346, 0.1629], ["H", "8f", 0.1268, 0.4591, 0.5341], ["H", "8f", 0.1504, 0.1761, 0.4793], ["H", "8f", 0.1727, 0.0993, 0.986], ["H", "8f", 0.1844, 0.2715, 0.3461], ["H", "8f", 0.1906, 0.199, 0.8616], ["O", "8f", 0.1153, 0.0878, 0.6637], ["O", "8f", 0.2261, 0.1239, 0.1387], ["N", "8f", 0.1519, 0.101, 0.8942]], "relaxed_in": "r²SCAN+rVV10", "before_relaxation": {"source": "a measured one from the Crystallography Open Database", "space_group": "C2/c", "cell": {"a": 10.627, "b": 9.01, "c": 11.337, "beta": 93.75}, "sites": [["C", "8f", 0.145, 0.1696, 0.3791], ["C", "8f", 0.1486, 0.4686, 0.6346], ["C", "8f", 0.1794, 0.0217, 0.1983], ["C", "8f", 0.2096, 0.0321, 0.3335], ["H", "8f", 0.0551, 0.167, 0.3538], ["H", "8f", 0.064, 0.103, 0.866], ["H", "8f", 0.1102, 0.3809, 0.6687], ["H", "8f", 0.1113, 0.4415, 0.1662], ["H", "8f", 0.1332, 0.4668, 0.5484], ["H", "8f", 0.1549, 0.1716, 0.4657], ["H", "8f", 0.174, 0.092, 0.98], ["H", "8f", 0.1834, 0.2587, 0.3473], ["H", "8f", 0.191, 0.193, 0.864], ["O", "8f", 0.111, 0.0816, 0.6602], ["O", "8f", 0.2255, 0.1208, 0.1367], ["N", "8f", 0.1528, 0.1015, 0.8894]]}}, "values": {"formation_energy_eV_per_atom": -0.467, "energy_above_hull_meV_per_atom": 68, "cohesive_energy_eV_per_atom": 4.36, "band_gap_eV": 5.47, "gap_is_direct": false, "least_direct_gap_eV": 5.51, "density_g_per_cm3": 1.33, "volume_Å3_per_atom": 8.04, "magnetic_order": "none", "covalent_groups_of_non_metals_per_formula_unit": {"C4H9NO2": 1}, "dimensions_of_bonding": 0, "is_polar": false, "nearest_neighbours_Å": {"H–N": 1.04, "C–H": 1.09, "C–O": 1.25, "C–N": 1.5}, "neighbours": {"C1 and C2": "3 H at 1.09 Å and 1 C at 1.52 to 1.53 Å", "C3": "2 O at 1.25 and 1.26 Å (125° apart) and 1 C at 1.54 Å", "C4": "1 N at 1.50 Å and 3 C (1 at 1.52, 1 at 1.53 and 1 at 1.54 Å)", "H1, H3, H4, H5, H6 and H8": "1 C at 1.09 Å", "H2": "1 N at 1.04 Å, facing 1 O at 1.75 Å (N–H···O 174°)", "H7 and H9": "1 N at 1.04 to 1.05 Å, facing 1 O at 1.79 to 1.80 Å (N–H···O 159 to 170°)", "O1 and O2": "1 C at 1.25 to 1.26 Å", "N": "3 H (2 at 1.04 and 1 at 1.05 Å) and 1 C at 1.50 Å"}, "lowest_mixture_of_other_formulas": [{"formula": "NH3·H2O", "space_group": "Pbca", "share_of_atoms": 0.438, "formation_energy_eV_per_atom": -0.675}, {"formula": "C", "share_of_atoms": 0.219}, {"formula": "H2O", "space_group": "R-3", "share_of_atoms": 0.188, "formation_energy_eV_per_atom": -1.067, "structure_is_from": "the Materials Project"}, {"formula": "CH4", "space_group": "I-43m", "share_of_atoms": 0.156, "formation_energy_eV_per_atom": -0.258, "structure_is_from": "the Materials Project"}], "energy_above_that_mixture_meV_per_atom": 68}, "measured": ["Measured at 150 K: a = 10.627 Å, b = 9.010 Å, c = 11.337 Å and β = 93.75° (Acta Crystallographica E, 2002; COD 2201432). The relaxed volume is 5.0% smaller. In the measured cell, the relaxed fractional coordinates put every atom but H within 0.09 Å of its measured place, and every H within 0.21 Å. A measured place of H is often rough, above all where it was found with X-rays, which hardly see H and put it too near the atom that it is bonded to.", "Measured: volume 8.67 Å³/atom (100 K, diffraction).", "Measured: volume 8.46 Å³/atom (150 K, diffraction)."], "notes_on_the_results": {"notes": ["The strongest bonds, judged by their lengths, form separate C₄H₉O₂N groups, and the shortest contact between those is H–O at 1.75 Å. Between atoms other than H it is O–N at 2.78 Å.", "Another structure of this formula, in space group C2/c too, made of separate C₄H₉O₂N molecules whose atoms are bonded differently, lies 185 meV per atom above the crystal.", "No moments survive from a start with parallel spins.", "The band gap is indirect, from the zone-boundary point k = (1, 0, 0) to the zone-boundary point k = (0.5, 0.5, 0). The least direct gap lies at the zone-boundary point k = (0.5, 0.5, 0). Here k is in the reciprocal axes of the conventional cell."]}, "run_times": {"relaxation_and_ground_state": ["The learned potential PET-MAD, first guess at the structure, which DFT may not use (64 atoms): 34 s on 4 vCPUs (AMD EPYC).", "r²SCAN+rVV10 single point (64 atoms, 18 k-points, spin-polarised): 15 s on 16 vCPUs (Intel Xeon).", "r²SCAN+rVV10 relaxation, 3 runs (64 atoms): from 11 s (18 k-points, 2 steps) to 42 s (96 k-points, 2 steps) on 16 vCPUs (Intel Xeon), summing to 89 s.", "r²SCAN+rVV10 single point with band energies, 3 runs (64 atoms, 18 k-points): from 7 s (bands at 39 k-points) to 37 s (bands at 54 k-points) on 16 vCPUs, summing to 57 s.", "Together these used 45 vCPU-minutes."]}}